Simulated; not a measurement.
{"formula": "IrGe", "space_group": "Pnma", "property": "relaxed structure and ground state", "method": {"name": "SCAN", "program": "VASP 6.6.1", "in_general": "The crystal is relaxed with density functional theory in VASP, a plane-wave PAW code, using SCAN, a meta-GGA functional, with spin. DFT starts from a learned potential's guess (PET-MAD or PET-OMat) where that lies near the starting structure, and from the starting structure too where the guess goes far. A few collinear magnetic orders are tried wherever a moment survives, and the relaxation keeps the starting symmetry unless such an order lowers it. All this is at 0 K, for perfectly ordered crystals, without zero-point energy, spin–orbit coupling, a Hubbard U or long-range dispersion forces. VASP gives the energies, forces and stresses, and our own optimiser moves the atoms and the cell, with the stress corrected for the finite cutoff."}, "structure": {"cell": {"a": 5.502, "b": 3.579, "c": 6.234}, "sites": [["Ir", "4c", 0.0014, 0.25, 0.2116], ["Ge", "4c", 0.1956, 0.25, 0.5798]], "relaxed_in": "SCAN", "starting_structure": "a measured one from the Crystallography Open Database", "before_relaxation": {"space_group": "Pnma", "cell": {"a": 5.611, "b": 3.49, "c": 6.281}, "sites": [["Ir", "4c", 0.01, 0.25, 0.192], ["Ge", "4c", 0.185, 0.25, 0.59]]}}, "values": {"volume_Å3_per_atom": 15.34, "density_g_per_cm3": 14.33, "formation_energy_eV_per_atom": -0.411, "band_gap_eV": 0.0, "magnetic_order": "none"}, "measured": ["Measured at an unlisted temperature: a = 5.611 Å, b = 3.490 Å and c = 6.281 Å (Wyckoff, Crystal Structures, volume 1, 1963; COD 9008933). The relaxed volume is 0.2% smaller. In the measured cell, the relaxed fractional coordinates put every atom within 0.14 Å of its measured place."], "notes_on_the_results": {"notes": ["Relaxed IrGe: space group Pnma, 8 atoms in the primitive cell, 15.34 Å³ per atom, 14.33 g/cm³", "Neighbours: Ir has 6 Ge at 2.46 to 2.58 Å and 2 Ir at 2.79 Å. Ge has 6 Ir at 2.46 to 2.58 Å [distorted trigonal prism]. The shortest Ge–Ge distance is 2.97 Å.", "Formation energy: −0.411 eV per atom, from fcc Ir (space group Fm-3m) and Ge (space group Fd-3m).", "Magnetism: no moments. No lower state came from starting with parallel spins.", "Band gap (SCAN): none, so it is a metal. The density of states at the Fermi level, averaged over about 0.1 eV, is 0.49 per eV per atom."]}, "run_times": {"this_calculation": ["VASP, SCAN single point, 3 runs (8 atoms, light settings): from 2.7 min (200 k-points) to 12 min (200 k-points, spin-polarised) on 4 vCPUs, summing to 20 min.", "VASP, SCAN single point (8 atoms, 400 k-points): 4.5 min on 16 vCPUs (AMD EPYC).", "The learned potential PET-OMat, finite-difference Hessian to precondition DFT's relaxation, 2 runs (8 atoms): 8 s each on 4 vCPUs (Intel Xeon).", "VASP, SCAN relaxation, 2 runs (8 atoms): 12 min (168 k-points, 5 steps) and 14 min (400 k-points, 4 steps) on 16 vCPUs (AMD EPYC).", "VASP, SCAN single point with band energies (8 atoms, 360 k-points, bands at 176 k-points): 9.6 min on 16 vCPUs (AMD EPYC).", "Together these used 12 vCPU-hours."]}}